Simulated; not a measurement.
{"formula": "Ag3BiSe3", "space_group": "R3c", "property": "refractive index and optical absorption", "method": {"name": "r²SCAN+rVV10 by independent particles, moved to HSE06's gap, without excitons, local fields, phonons or spin–orbit coupling", "program": "dft", "known_error": "In our tests on 54 crystals with direct gaps over 1.2 eV, it missed the refractive index measured below the gap by 3% on average, while Abbe numbers were about a quarter too high, and absorption near the edge was often only half the measured."}, "notes": ["If p, d or f levels of Bi form a band edge, spin–orbit coupling mixes them, which can brighten a weak or forbidden transition, though not one that parity forbids, and can shrink the spread between polarisations.", "The onsets share the error of HSE06's gap. In our tests on 56 compounds of Tl, Pb or Bi, HSE06 without spin–orbit coupling missed the measured gap by 0.5 eV on average, and was usually too wide.", "Coordinates of k are in the reciprocal axes of the conventional cell.", "The remaining notes are on the crystal's structure and ground state.", "r²SCAN+rVV10 puts Cu's and Ag's filled d levels too high, so such a compound's gap is typically 0.6 to 1.1 eV too narrow, and can close.", "With spin–orbit coupling a gap in r²SCAN+rVV10 is usually too narrow, so it needn't be nearer the real one than the gap without."], "caution": "Some of these results are doubtful; see the notes after them.", "values": {"refractive_index_at_long_wavelengths": 3.28, "electronic_permittivity": 10.8, "refractive_index_at_589_nm": 4.22, "refractive_index_at_589_nm_by_polarisation": {"across c": 4.16, "along c": 4.33}, "birefringence_at_long_wavelengths": 0.073, "birefringence_at_589_nm": 0.173, "abbe_number": null, "onset_of_direct_absorption_at_1_per_μm_eV": 1.76, "onset_above_band_gap_eV": 0.71, "onset_of_direct_absorption_at_10_per_μm_eV": 2.3, "direct_absorption_at_589_nm_per_μm": 2.6, "efficiency_of_an_ideal_solar_cell_0.5_μm_thick_by_direct_absorption_percent": 13.8}, "structure": {"cell": {"a": 11.774, "c": 8.393}, "sites": [["Ag", "18b", 0.029, 0.3995, 0], ["Bi", "6a", 0, 0, 0.1716], ["Se", "18b", 0.2065, 0.4448, 0.6548]], "relaxed_in": "r²SCAN+rVV10", "starting_structure": "a calculated one, made by putting other elements into a structure from the Materials Project or the Crystallography Open Database and relaxing it with the learned potential PET-OMat"}, "ground_state": {"method": "r²SCAN+rVV10", "program": "dft", "energy_above_hull_meV_per_atom": 46, "magnetic_order": "none"}, "notes_on_the_results": {"notes": ["Every transition is moved up by 0.40 eV, which makes the least direct gap 1.66 eV, as in HSE06. The band gap in HSE06 is 1.05 eV, and without phonons nothing is absorbed between the two.", "The transition across r²SCAN+rVV10's least direct gap, at a point near k = (0, 0, 0.33), is weak: its Kane energy 2|p|²/m is 0.02 eV, as a mean over polarisations (0.00 across c and 0.07 along c). The first transition at that point whose mean Kane energy is 1 eV or more lies 0.73 eV higher.", "Some polarisation reaches 1 per μm at 1.70 eV, and at 2.07 eV all of them do, a spread of 0.37 eV. By axis, it is first reached at 1.70 eV across c and 2.07 eV along c.", "Up to 9 eV, the mean ε₂, smoothed by 0.1 eV, has a peak of 17 at 2.8 eV.", "Light of 589 nm lies above the direct gap, so the index there is the real part of a complex one, which we haven't tested and which can change fast with the wavelength. The mean index rises by 0.7633 from 656 to 486 nm, for an Abbe number of 4.2, which doesn't count, since the crystal absorbs at or near those wavelengths.", "Sunlight (AM1.5G) offers 45.5 mA/cm² above the band gap of 1.05 eV, of which a film 500 nm thick on a mirror, with no reflection at its front, absorbs 20.3 by direct transitions. With only the radiative loss of a perfect absorber with that gap, a film's efficiency would be 13.8%. With so indirect a gap a real film also absorbs with a phonon's help, as silicon does, and could be far more efficient.", "Spin–orbit coupling, which is left out, narrows the least direct gap by 0.48 eV, and may move the onsets by as much. The absorption at 589 nm could then be much stronger. A solar cell's efficiency could be far from this one."]}, "run_times": {"this_property": ["HSE06 single point with band energies (14 atoms, 54 k-points, bands at 5 k-points): 60 s on 16 vCPUs (AMD EPYC).", "HSE06 single point (14 atoms, 54 k-points): 65 s on 16 vCPUs (AMD EPYC).", "r²SCAN+rVV10 single point with independent-particle optics (14 atoms, 5×5×5 k-mesh, 182 bands, k·p interpolation between the k-points): 2.6 min on 4 vCPUs (Intel Xeon).", "r²SCAN+rVV10 single point with independent-particle optics (14 atoms, 5×5×5 k-mesh, 1 k-point for the optics, 21 empty bands): 83 s on 4 vCPUs (Intel Xeon).", "Together these used 49 vCPU-minutes."]}}